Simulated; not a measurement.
{"formula": "SrYAgSn", "space_group": "F-43m", "property": "Mössbauer parameters", "of": {"nucleus": "119Sn"}, "method": {"name": "r²SCAN", "program": "dft", "known_error": "In our tests its isomer shifts missed 27 measured ones by 0.12 mm/s on average, and its splittings were typically a quarter off, and too large for tin(II)."}, "notes": ["The parameters are for atoms at rest. Velocities are for the γ ray of 23.87 keV.", "The isomer shift is against CaSnO₃ or SnO₂, from the density at the nucleus by a straight line that is fitted to the measured shifts of 27 sites. How well it ranks similar crystals hasn't been tested.", "The values leave out spin–orbit coupling."], "structure": {"cell": {"a": 7.639}, "sites": [["Sr", "4a", 0, 0, 0], ["Y", "4b", 0.5, 0.5, 0.5], ["Ag", "4c", 0.25, 0.25, 0.25], ["Sn", "4d", 0.75, 0.75, 0.75]], "relaxed_in": "r²SCAN", "starting_structure": "a calculated one from the Alexandria database"}, "values": {"sites": {"Sn": {"isomer_shift_mm_per_s": 1.94, "quadrupole_splitting_mm_per_s": 0}}}, "ground_state": {"method": "r²SCAN", "program": "dft", "energy_above_hull_meV_per_atom": 117, "magnetic_order": "none"}, "notes_on_the_results": {"notes": ["By Löwdin's projections, Sn's valence shell holds 1.36 s and 3.28 p electrons. These counts move charge from anions to cations, so they compare only between sites with like neighbours, and to about 0.03 electron. In a few test crystals an s electron was worth about +3.6 mm/s of shift, and a p electron −0.4."]}, "run_times": {"this_property": ["r²SCAN single point with electric field gradients, 2 runs (4 atoms): 17 s (15×15×15 k-mesh) and 34 s (21×21×21 k-mesh) on 4 vCPUs (AMD EPYC).", "r²SCAN single point (4 atoms, 12×12×12 k-mesh): 14 s on 4 vCPUs (AMD EPYC).", "Together these used 4.3 vCPU-minutes."]}}